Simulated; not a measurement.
{"formula": "MnFe2B4", "space_group": "Immm", "property": "magnetic ground state among collinear orders", "method": {"name": "r²SCAN", "program": "dft", "known_error": "On metals of V to Ni other than oxides and halides in our tests, it told rightly whether a magnet has a net moment or is an antiferromagnet in 82 of 96, made strong magnets' net moments 14% too large on average, and gave moments to 13 of 22 that have no magnetic order. Its competing phases and elements may have used one too. Put on one zero, their energies agreed within 0.13 meV per atom in nine of ten, but about one magnetic run in fifty ended in another state."}, "notes": ["The moments are spins alone, and a site's is that within a sphere whose radius is about 0.4 of its atom's shortest bond.", "r²SCAN puts the magnetic metals Cr, Fe and Co too low in energy beside many of their compounds, so one that has been made can seem unstable, most of all where that element is among its competing phases.", "r²SCAN can give a metal moments that are too large, or that the real one lacks, and can choose the wrong order."], "caution": "Some of these results are doubtful; see the notes after them.", "values": {"magnetic_order": "antiferromagnetic", "kind_of_order_is_decided_in_this_method": true, "net_moment_μB_per_formula_unit": 0.0, "site_moments_μB": {"Mn": [2.41, -2.41], "Fe": [2.06, -2.06]}, "list_of_orders": [{"order": "the ground state's order (spins opposed in half of the Fe–Fe pairs at 2.61 Å and none of the Fe–Mn pairs at 2.82 Å)", "energy_meV_per_magnetic_atom": -18.2}, {"order": "parallel spins", "energy_meV_per_magnetic_atom": 0}, {"order": "spins opposed in all of the Fe–Fe pairs at 2.61 Å and none of the Fe–Mn pairs at 2.82 Å", "energy_meV_per_magnetic_atom": 64}, {"order": "Fe opposed to Mn (spins opposed in none of the Fe–Fe pairs at 2.61 Å and all of the Fe–Mn pairs at 2.82 Å)", "energy_meV_per_magnetic_atom": 64}]}, "structure": {"cell": {"a": 2.916, "b": 2.962, "c": 12.841}, "sites": [["Mn", "2a", 0, 0, 0], ["Fe", "4j", 0.5, 0, 0.3146], ["B", "4i", 0, 0, 0.4327], ["B", "4j", 0.5, 0, 0.1422]], "relaxed_in": "r²SCAN", "starting_structure": "a calculated one from the Alexandria database"}, "ground_state": {"method": "r²SCAN", "program": "dft", "energy_above_hull_meV_per_atom": 31}, "notes_on_the_results": {"notes": ["By their coarse meshes of k-points, the list's energies can be several meV off.", "Spins are opposed in half of the Fe–Fe pairs at 2.66 Å and in none of the Fe–Mn pairs at 2.80 Å.", "This is the lowest state found from 17 collinear starts. The list's distances and energies, per Mn or Fe atom, are from rougher runs with fewer k-points, on the structure relaxed from parallel spins. With the two compared states relaxed and with the full k-points, this state lies 34 meV per Mn or Fe atom below parallel spins. The list leaves out further states, from +73 up.", "In its magnetic order, a distortion strains the crystal by up to 0.3% and shifts atoms by up to 0.03 Å, which is averaged out in the structure that is given."]}}